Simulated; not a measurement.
{"formula": "NaPbCl3", "space_group": "Cmcm", "property": "band gap", "method": {"name": "HSE06, without phonons or spin–orbit coupling, but for the values that name the coupling", "program": "dft", "known_error": "In our tests on 56 compounds of Tl, Pb or Bi, HSE06 without spin–orbit coupling missed the measured gap by 0.5 eV on average, and was usually too wide."}, "notes": ["HSE06's band edges were sought on its k-mesh, at points where the ground state's bands lie at or near their edges, and where its own levels pointed to a narrower gap. So a place that symmetry doesn't fix is usually taken from those bands, and is only rough.", "The change that spin–orbit coupling makes to the gap is from HSE06 made self-consistent with it.", "If this is a halide perovskite, its gap with the coupling is far too narrow: in our tests by 0.5 eV with germanium, and in static cubic cells by 1.1 to 2.1 with tin and 1.5 with lead.", "Coordinates of k are in the reciprocal axes of the conventional cell."], "values": {"band_gap_eV": 4.24, "gap_type": "indirect", "valence_top_at": "near k = (0.2, 0, 0)", "conduction_bottom_at": "zone-boundary point k = (0, 1, 0)", "least_direct_gap_eV": 4.53, "least_direct_gap_at": "zone-boundary point k = (0, 1, 0)", "band_gap_with_spin_orbit_eV": 3.56, "least_direct_gap_with_spin_orbit_eV": 3.85}, "structure": {"cell": {"a": 3.977, "b": 13.067, "c": 10.241}, "sites": [["Na", "4c", 0, 0.2482, 0.25], ["Pb", "4a", 0, 0, 0], ["Cl", "4c", 0, 0.8988, 0.25], ["Cl", "8f", 0, 0.3525, 0.5768]], "relaxed_in": "r²SCAN+rVV10", "starting_structure": "a guess, made by putting other elements into another crystal's structure, and relaxing or resizing it with learned potentials"}, "ground_state": {"method": "r²SCAN+rVV10", "program": "dft", "energy_above_hull_meV_per_atom": 70, "band_gap_eV": 3.74, "band_gap_with_spin_orbit_eV": 3.04, "magnetic_order": "none"}, "notes_on_the_results": {"notes": ["The remaining notes are on the crystal's structure and ground state.", "Another structure of this formula, one from OQMD in space group R3c, lies 28 meV per atom below the crystal."]}, "run_times": {"this_property": ["HSE06 single point with band energies (10 atoms, 24 k-points, bands at 3 k-points): 17 s on 16 vCPUs (Intel Xeon).", "HSE06 single point (10 atoms, 20 k-points): 4 s on 16 vCPUs (AMD EPYC).", "HSE06+SOC single point (10 atoms, 20 k-points): 18 s on 16 vCPUs (AMD EPYC).", "Together these used 10 vCPU-minutes."]}}